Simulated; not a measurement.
{"material": "PtGe₂ on Cd₂SeTe(110)", "family": "semiconductors under one contact", "design": {"semiconductor": "Cd2SeTe", "face": "(110)", "contact": "PtGe2"}, "name": "PtGe₂ on Cd₂SeTe(110)", "semiconductor": "Cd2SeTe", "semiconductor_face": "(110)", "contact": "PtGe2", "contact_structure": "CaCl₂ type", "contact_space_group": "Pnnm", "spin": "none, so any magnetic order is left out", "terminating_element": null, "segregated_element": null, "method": "Periodic cells of alternating semiconductor and contact, each with two interfaces and its own orientation of the contact, which takes the strain. The learned potential PET-MAD chose each cell's endings and arrangement. Our DFT code then relaxed all but the semiconductor's middle in r²SCAN (PAW, 480 eV). A barrier joins r²SCAN's Fermi level to the bulk's HSE06 band edges through the electrostatic potential in that middle, with spin–orbit coupling in the valence edge. It and the interface energy are means of the cell's two interfaces. The interface energy is against the bulk semiconductor and the strained contact, whose strain energy is the learned potential's, at the chemical potentials given, which are in the middle of any range that is left free, and against the pure element for any added atoms. That with no reservoir has each cell at the potentials that favour it least, of those that the two crystals allow with the difference between the two mixed elements held as given. A relaxation has settled once its forces are under 0.12 eV/Å and the next step promises under 0.03 eV, or once they are under 0.35 eV/Å and two steps have gained under 0.03 eV.", "check_against_measurements": {"summary": "The calculated electron barriers were compared with 84 published values, for cleanly laid metals and a few silicides on 16 semiconductors, and their difference between two semiconductors under one contact was 0.42 eV off (root mean square), or 0.38 eV without two partly finished cases. Diamond, SiC, GaN and ZnO were then set aside, as their barriers had been 0.6 to 1.2 eV off in separate checks of changing the contact, and on the other eleven it was 0.30 eV off, against 0.58 eV for predicting none, with barriers that were 0.16 eV too low on average, and nearly 0.4 eV on ZnS, ZnTe and CdTe. The difference between two contacts on one III–V crystal was worse than predicting none, and so was that between two nitrides or other such compounds on Si or Ge. On Ge, counting a later comparison, six of the seven contacts that were calculated under 0.35 eV measure 0.49 to 0.60. The ordered alloys, InAs, GaSb, AlSb, AlP, BP, BAs, BeTe, CdSe, the polar faces of CdS, compound contacts on any of these but Si and Ge, hole barriers, interface energies and the effect of changing the face are unchecked.", "properties": {"electron barrier": {"bar": "missed, with an error in a change of 0.42 eV, against a bar of 0.40 and 1.50 for predicting no change, once two partly finished cases are counted", "least_change_taken_as_resolved": "0.45 eV"}}, "failed": {"a barrier's change between two contacts on one III–V crystal": "an error in a change of 0.22 eV, against a bar of 0.40 and 0.17 for predicting no change", "a barrier's change between two nitrides or other such compounds on Si or Ge": "an error in a change of 0.36 eV, against a bar of 0.40 and 0.26 for predicting no change"}}, "notes": ["every interface is clean and at 0 K; the search lets the outer 3 to 4 Å of each crystal mix, which for a reactive metal can take up most or all of the contact, as that may be only 11 Å thick", "the search is short and can miss the lowest arrangement, and the barriers have no image lowering or band bending", "the k-mesh is shifted to leave out the zone's centre, so states at a band's very edge aren't sampled; a negative barrier means that the Fermi level lies in the band, and its size is rough", "VASP supplied the band edges' small steps from the k-mesh to the true extrema, and the spin–orbit shift", "the two mixed elements' chemical potentials differ as the energies of formation of CdSe and CdTe do, or as nearly as the contact allows", "Cd₂SeTe is an ordered crystal, which stands for the alloy with equal parts", "a parent compound's calculated gap is 0.2 to 0.4 eV too narrow, so this crystal's is probably narrower than the real alloy's"], "caution": "Some of these results are doubtful; see the notes after them.", "electron_barrier_eV": 0.01, "hole_barrier_eV": 1.08, "hse06_band_gap_eV": 1.1, "interface_energy_J_per_m2": 0.83, "interface_energy_with_no_reservoir_J_per_m2": 1.11, "values_are": "means over the cells", "cells_without_a_result": 0, "barrier_standard_error_eV": 0.1, "barrier_standard_error_is": "from these cells' scatter", "chemical_potentials_against_the_elements_eV": {"Cd": -0.55, "Se": -0.95, "Te": -0.55, "Pt": -0.49, "Ge": -0.24}, "cells": [{"contact_face": "(100)", "contact_strains_percent": [1.7, 1.1], "area_angstrom2": 56.9, "formula": "Cd19Ge30Pt18Se12Te10", "electron_barrier_eV": -0.09, "hole_barrier_eV": 1.18, "interface_energy_J_per_m2": 0.71, "k_mesh": [4, 4, 1], "largest_force_eV_per_angstrom": 0.066, "relaxation_settled": true, "thickest_mixed_layer_angstrom": 0.0, "contact_atoms": 48, "contact_atoms_over_3.6_angstrom_from_the_semiconductors": 32, "structure_from_the_learned_potential": {"lattice_angstrom": [[0.0, 6.324, 0.0], [-9.002, 0.0, 0.0], [-1.488, 3.046, 37.661]], "species": ["Pt", "Pt", "Pt", "Ge", "Ge", "Ge", "Ge", "Ge", "Ge", "Pt", "Pt", "Cd", "Se", "Se", "Te", "Te", "Cd", "Cd", "Se", "Cd", "Se", "Cd", "Cd", "Te", "Cd", "Te", "Se", "Cd", "Se", "Cd", "Cd", "Te", "Cd", "Te", "Se", "Cd", "Se", "Cd", "Cd", "Te", "Cd", "Te", "Se", "Cd", "Se", "Cd", "Cd", "Cd", "Te", "Te", "Pt", "Se", "Se", "Pt", "Pt", "Pt", "Ge", "Ge", "Ge", "Ge", "Ge", "Ge", "Pt", "Pt", "Pt", "Ge", "Ge", "Ge", "Ge", "Ge", "Ge", "Pt", "Pt", "Pt", "Ge", "Ge", "Ge", "Ge", "Ge", "Ge", "Pt", "Pt", "Pt", "Ge", "Ge", "Ge", "Ge", "Ge", "Ge"], "cartesian_positions_angstrom": [[-0.727, 5.464, -14.696], [-3.746, 5.464, -14.672], [-6.739, 5.513, -14.524], [-3.599, 3.116, -13.755], [-0.886, 3.115, -13.771], [-6.743, 3.177, -13.66], [-2.221, 6.216, -12.836], [-8.302, 0.1, -12.777], [-5.175, 0.094, -12.766], [-5.132, 2.431, -11.931], [-8.367, 2.436, -11.937], [-2.249, 2.288, -11.406], [-8.884, 4.764, -11.024], [-4.664, 4.761, -11.004], [-6.757, 1.787, -9.466], [-2.253, 1.421, -8.806], [-8.815, -0.086, -8.797], [-4.69, -0.082, -8.787], [-4.57, 4.669, -6.677], [-6.762, 3.109, -6.891], [0.053, 4.672, -6.682], [-2.258, 3.324, -6.727], [-4.501, 6.213, -4.5], [-6.751, 1.58, -4.5], [0.0, 6.213, -4.5], [-2.25, 1.58, -4.5], [-4.501, 4.744, -2.25], [-6.751, 3.273, -2.25], [0.0, 4.744, -2.25], [-2.25, 3.273, -2.25], [-4.501, 6.213, 0.0], [-6.751, 1.58, 0.0], [0.0, 6.213, 0.0], [-2.25, 1.58, 0.0], [-4.501, 4.744, 2.25], [-6.751, 3.273, 2.25], [0.0, 4.744, 2.25], [-2.25, 3.273, 2.25], [-4.501, 6.213, 4.5], [-6.751, 1.58, 4.5], [0.0, 6.213, 4.5], [-2.25, 1.58, 4.5], [-4.529, 4.653, 6.656], [-6.754, 3.14, 6.872], [0.022, 4.651, 6.654], [-2.254, 3.248, 6.789], [-8.955, -0.021, 8.682], [-4.533, -0.022, 8.688], [-2.243, 1.604, 9.119], [-6.745, 1.659, 9.32], [-2.222, 4.684, 10.814], [-4.678, 4.613, 10.818], [-8.771, 4.614, 10.816], [-2.226, 2.163, 11.816], [-8.326, 2.276, 11.81], [-5.124, 2.274, 11.813], [-5.16, -0.04, 12.67], [-8.279, -0.038, 12.669], [-2.222, 6.196, 12.679], [-6.722, 3.03, 13.529], [-3.674, 2.98, 13.67], [-0.771, 2.982, 13.665], [-6.722, 5.372, 14.4], [-3.72, 5.347, 14.553], [-0.729, 5.349, 14.545], [-0.722, 1.333, 15.515], [-3.728, 1.333, 15.526], [-6.723, 1.379, 15.426], [-2.222, 4.529, 16.437], [-5.274, 4.534, 16.39], [-8.183, 4.534, 16.381], [-2.215, 2.198, 17.378], [-5.251, 2.197, 17.348], [-8.205, 2.199, 17.333], [-2.214, 6.19, 18.318], [-5.249, 6.185, 18.296], [-8.21, 6.188, 18.283], [-0.694, 3.028, 19.239], [-3.739, 3.028, 19.224], [-6.737, 3.029, 19.252], [-0.692, 5.362, 20.185], [-3.738, 5.355, 20.166], [-6.746, 5.362, 20.201], [-0.663, 1.375, 21.137], [-3.734, 1.365, 21.103], [-6.78, 1.375, 21.149], [-2.226, 4.503, 22.018], [-5.227, 4.503, 22.04], [-8.23, 4.55, 22.11]]}, "structure_relaxed_in_r2scan": {"lattice_angstrom": [[0.0, 6.324, 0.0], [-9.002, 0.0, 0.0], [-1.485, 3.04, 37.665]], "species": ["Pt", "Pt", "Pt", "Ge", "Ge", "Ge", "Ge", "Ge", "Ge", "Pt", "Pt", "Cd", "Se", "Se", "Te", "Te", "Cd", "Cd", "Se", "Cd", "Se", "Cd", "Cd", "Te", "Cd", "Te", "Se", "Cd", "Se", "Cd", "Cd", "Te", "Cd", "Te", "Se", "Cd", "Se", "Cd", "Cd", "Te", "Cd", "Te", "Se", "Cd", "Se", "Cd", "Cd", "Cd", "Te", "Te", "Pt", "Se", "Se", "Pt", "Pt", "Pt", "Ge", "Ge", "Ge", "Ge", "Ge", "Ge", "Pt", "Pt", "Pt", "Ge", "Ge", "Ge", "Ge", "Ge", "Ge", "Pt", "Pt", "Pt", "Ge", "Ge", "Ge", "Ge", "Ge", "Ge", "Pt", "Pt", "Pt", "Ge", "Ge", "Ge", "Ge", "Ge", "Ge"], "cartesian_positions_angstrom": [[-0.747, 5.462, -14.667], [-3.727, 5.469, -14.64], [-6.742, 5.496, -14.573], [-3.664, 3.087, -13.768], [-0.812, 3.077, -13.791], [-6.745, 3.144, -13.67], [-2.22, 6.113, -12.729], [-8.287, 0.078, -12.779], [-5.192, 0.079, -12.771], [-5.144, 2.387, -11.899], [-8.353, 2.386, -11.905], [-2.246, 2.222, -11.44], [-8.852, 4.763, -11.01], [-4.704, 4.769, -10.994], [-6.755, 1.807, -9.448], [-2.25, 1.438, -8.788], [-8.822, -0.082, -8.812], [-4.68, -0.074, -8.802], [-4.564, 4.686, -6.669], [-6.756, 3.136, -6.896], [0.057, 4.688, -6.671], [-2.253, 3.348, -6.734], [-4.501, 6.213, -4.5], [-6.751, 1.58, -4.5], [0.0, 6.213, -4.5], [-2.25, 1.58, -4.5], [-4.501, 4.744, -2.25], [-6.751, 3.273, -2.25], [0.0, 4.744, -2.25], [-2.25, 3.273, -2.25], [-4.501, 6.213, 0.0], [-6.751, 1.58, 0.0], [0.0, 6.213, 0.0], [-2.25, 1.58, 0.0], [-4.501, 4.744, 2.25], [-6.751, 3.273, 2.25], [0.0, 4.744, 2.25], [-2.25, 3.273, 2.25], [-4.501, 6.213, 4.5], [-6.751, 1.58, 4.5], [0.0, 6.213, 4.5], [-2.25, 1.58, 4.5], [-4.534, 4.658, 6.634], [-6.751, 3.152, 6.891], [0.034, 4.658, 6.634], [-2.25, 3.274, 6.806], [-8.95, -0.034, 8.693], [-4.538, -0.036, 8.693], [-2.243, 1.575, 9.068], [-6.741, 1.674, 9.331], [-2.22, 4.676, 10.829], [-4.682, 4.625, 10.816], [-8.76, 4.621, 10.816], [-2.225, 2.14, 11.759], [-8.305, 2.258, 11.791], [-5.14, 2.26, 11.795], [-5.146, -0.033, 12.697], [-8.293, -0.035, 12.696], [-2.225, 6.192, 12.68], [-6.724, 3.015, 13.531], [-3.648, 2.942, 13.653], [-0.796, 2.947, 13.642], [-6.717, 5.369, 14.409], [-3.713, 5.321, 14.558], [-0.736, 5.328, 14.547], [-0.723, 1.31, 15.518], [-3.723, 1.304, 15.529], [-6.723, 1.368, 15.43], [-2.216, 4.536, 16.451], [-5.247, 4.548, 16.4], [-8.207, 4.548, 16.389], [-2.216, 2.188, 17.373], [-5.244, 2.192, 17.337], [-8.209, 2.199, 17.33], [-2.218, 6.185, 18.312], [-5.249, 6.184, 18.292], [-8.201, 6.189, 18.276], [-0.702, 3.024, 19.235], [-3.737, 3.018, 19.226], [-6.73, 3.022, 19.243], [-0.693, 5.355, 20.19], [-3.734, 5.352, 20.179], [-6.743, 5.352, 20.206], [-0.69, 1.393, 21.128], [-3.735, 1.38, 21.085], [-6.747, 1.394, 21.144], [-2.23, 4.471, 21.999], [-5.214, 4.476, 22.02], [-8.224, 4.525, 22.095]]}}, {"contact_face": "(010)", "contact_strains_percent": [2.6, -2.7], "area_angstrom2": 85.4, "formula": "Cd39Ge55Pt30Se18Te21", "electron_barrier_eV": 0.11, "hole_barrier_eV": 0.98, "interface_energy_J_per_m2": 0.94, "k_mesh": [4, 2, 1], "largest_force_eV_per_angstrom": 0.107, "relaxation_settled": true, "thickest_mixed_layer_angstrom": 0.0, "contact_atoms": 85, "contact_atoms_over_3.6_angstrom_from_the_semiconductors": 65, "structure_from_the_learned_potential": {"lattice_angstrom": [[0.0, 6.324, 0.0], [-13.502, 0.0, 0.0], [0.132, -2.558, 47.134]], "species": ["Ge", "Ge", "Ge", "Ge", "Ge", "Ge", "Ge", "Ge", "Ge", "Ge", "Pt", "Pt", "Pt", "Pt", "Pt", "Ge", "Ge", "Ge", "Ge", "Ge", "Cd", "Te", "Cd", "Te", "Te", "Cd", "Cd", "Se", "Se", "Cd", "Cd", "Se", "Te", "Te", "Te", "Cd", "Cd", "Cd", "Se", "Cd", "Se", "Cd", "Se", "Cd", "Cd", "Te", "Cd", "Te", "Cd", "Te", "Se", "Cd", "Se", "Cd", "Se", "Cd", "Cd", "Te", "Cd", "Te", "Cd", "Te", "Se", "Cd", "Se", "Cd", "Se", "Cd", "Cd", "Te", "Cd", "Te", "Cd", "Te", "Se", "Cd", "Se", "Cd", "Se", "Cd", "Cd", "Te", "Cd", "Te", "Cd", "Te", "Se", "Cd", "Cd", "Se", "Se", "Cd", "Te", "Cd", "Te", "Cd", "Cd", "Te", "Pt", "Pt", "Pt", "Pt", "Pt", "Ge", "Ge", "Ge", "Ge", "Ge", "Ge", "Ge", "Ge", "Ge", "Ge", "Pt", "Pt", "Pt", "Pt", "Pt", "Ge", "Ge", "Ge", "Ge", "Ge", "Ge", "Ge", "Ge", "Ge", "Ge", "Pt", "Pt", "Pt", "Pt", "Pt", "Ge", "Ge", "Ge", "Ge", "Ge", "Ge", "Ge", "Ge", "Ge", "Ge", "Pt", "Pt", "Pt", "Pt", "Pt", "Ge", "Ge", "Ge", "Ge", "Ge", "Ge", "Ge", "Ge", "Ge", "Ge", "Pt", "Pt", "Pt", "Pt", "Pt"], "cartesian_positions_angstrom": [[-11.573, 1.966, -18.838], [-3.46, 5.838, -18.776], [-6.156, 4.623, -18.723], [-0.796, 0.713, -18.713], [-8.795, 3.389, -18.652], [-6.099, 1.417, -17.205], [-0.953, 3.839, -17.21], [-3.551, 2.645, -17.15], [-11.424, 4.857, -17.096], [-8.831, 0.278, -17.07], [-12.424, 2.601, -16.627], [-3.95, 0.213, -16.458], [-1.449, 1.432, -16.421], [-6.52, 5.48, -16.385], [-9.045, 4.299, -16.278], [-10.134, 2.159, -15.877], [-12.718, 0.296, -15.812], [-6.999, 3.073, -15.586], [-1.813, 5.365, -15.498], [-4.473, 4.257, -15.429], [-9.062, 5.584, -13.876], [-2.325, 1.947, -13.67], [-4.521, 0.102, -13.538], [-11.272, 1.228, -13.461], [-7.02, 1.506, -13.399], [-0.617, 6.066, -13.154], [-11.205, 3.19, -11.31], [-4.53, 4.863, -11.295], [-9.018, 4.703, -11.305], [-6.729, 3.314, -11.231], [-2.311, 3.359, -11.211], [-13.465, 4.673, -11.073], [-2.277, 1.579, -9.038], [-11.25, 1.576, -9.013], [-6.764, 1.592, -9.005], [-9.005, 6.205, -9.041], [-4.532, 6.215, -8.972], [-0.005, 6.248, -8.884], [-9.006, 4.759, -6.773], [-11.234, 3.269, -6.743], [-4.513, 4.732, -6.75], [-6.771, 3.268, -6.737], [-0.012, 4.708, -6.72], [-2.274, 3.246, -6.755], [-9.002, 6.213, -4.5], [-11.252, 1.58, -4.5], [-4.501, 6.213, -4.5], [-6.751, 1.58, -4.5], [0.0, 6.213, -4.5], [-2.25, 1.58, -4.5], [-9.002, 4.744, -2.25], [-11.252, 3.273, -2.25], [-4.501, 4.744, -2.25], [-6.751, 3.273, -2.25], [0.0, 4.744, -2.25], [-2.25, 3.273, -2.25], [-9.002, 6.213, 0.0], [-11.252, 1.58, 0.0], [-4.501, 6.213, 0.0], [-6.751, 1.58, 0.0], [0.0, 6.213, 0.0], [-2.25, 1.58, 0.0], [-9.002, 4.744, 2.25], [-11.252, 3.273, 2.25], [-4.501, 4.744, 2.25], [-6.751, 3.273, 2.25], [0.0, 4.744, 2.25], [-2.25, 3.273, 2.25], [-9.002, 6.213, 4.5], [-11.252, 1.58, 4.5], [-4.501, 6.213, 4.5], [-6.751, 1.58, 4.5], [0.0, 6.213, 4.5], [-2.25, 1.58, 4.5], [-8.98, 4.676, 6.689], [-11.278, 3.264, 6.742], [-4.526, 4.768, 6.789], [-6.708, 3.2, 6.816], [-0.013, 4.734, 6.733], [-2.286, 3.292, 6.721], [-9.014, -0.052, 8.784], [-2.243, 1.551, 8.929], [-13.486, 6.205, 8.966], [-11.258, 1.605, 9.007], [-4.497, 6.2, 9.087], [-6.755, 1.578, 9.165], [-9.041, 4.878, 11.068], [-2.142, 3.273, 11.162], [-11.244, 3.356, 11.22], [-4.502, 4.556, 11.247], [-13.46, 4.787, 11.246], [-6.88, 3.329, 11.383], [-2.267, 1.028, 12.962], [-8.436, 0.176, 13.096], [-11.079, 1.68, 13.512], [-13.263, 6.007, 13.75], [-4.394, 5.122, 13.86], [-7.39, 3.49, 14.333], [-12.31, 3.644, 15.034], [-6.743, 5.977, 15.174], [-1.202, 2.094, 15.18], [-3.804, 1.142, 15.213], [-9.708, 2.895, 15.711], [-3.337, 3.496, 15.807], [-5.986, 1.816, 16.015], [-0.834, 4.412, 15.967], [-8.879, 0.475, 16.019], [-10.988, 5.39, 16.053], [-11.561, 2.527, 17.365], [-6.072, 5.181, 17.436], [-3.374, 0.222, 17.45], [-0.623, 1.373, 17.407], [-8.636, 3.868, 17.674], [-11.936, 0.174, 18.182], [-3.833, 4.177, 18.202], [-1.186, 5.366, 18.219], [-6.434, 2.815, 18.288], [-9.219, 1.497, 18.304], [-1.628, 3.011, 19.042], [-12.458, 4.216, 19.018], [-4.263, 1.838, 19.117], [-6.999, 0.511, 19.095], [-9.765, 5.548, 19.126], [-1.61, 6.158, 20.56], [-12.428, 1.058, 20.529], [-4.309, 4.941, 20.564], [-6.972, 3.652, 20.608], [-9.713, 2.369, 20.595], [-1.124, 2.179, 21.362], [-11.938, 3.406, 21.351], [-3.802, 0.949, 21.398], [-6.508, 6.009, 21.402], [-9.209, 4.715, 21.408], [-3.315, 3.288, 22.182], [-0.616, 4.514, 22.187], [-6.007, 2.008, 22.232], [-8.717, 0.732, 22.224], [-11.433, 5.753, 22.188], [-0.621, 1.335, 23.672], [-11.434, 2.601, 23.687], [-3.306, 0.102, 23.7], [-6.023, 5.176, 23.712], [-8.725, 3.907, 23.723], [-1.108, 5.32, 24.516], [-11.924, 0.253, 24.51], [-3.815, 4.094, 24.5], [-6.519, 2.841, 24.539], [-9.23, 1.577, 24.536], [-1.612, 2.977, 25.29], [-12.405, 4.226, 25.355], [-4.31, 1.75, 25.312], [-7.018, 0.5, 25.331], [-9.7, 5.557, 25.35], [-1.648, 6.145, 26.814], [-12.476, 1.109, 26.791], [-4.332, 4.947, 26.786], [-7.049, 3.716, 26.827], [-9.711, 2.446, 26.86], [-1.18, 2.14, 27.616], [-11.932, 3.361, 27.711], [-3.844, 0.931, 27.644], [-6.489, 6.028, 27.652], [-9.188, 4.805, 27.704]]}, "structure_relaxed_in_r2scan": {"lattice_angstrom": [[0.0, 6.324, 0.0], [-13.502, 0.0, 0.0], [0.178, -2.535, 47.074]], "species": ["Ge", "Ge", "Ge", "Ge", "Ge", "Ge", "Ge", "Ge", "Ge", "Ge", "Pt", "Pt", "Pt", "Pt", "Pt", "Ge", "Ge", "Ge", "Ge", "Ge", "Cd", "Te", "Cd", "Te", "Te", "Cd", "Cd", "Se", "Se", "Cd", "Cd", "Se", "Te", "Te", "Te", "Cd", "Cd", "Cd", "Se", "Cd", "Se", "Cd", "Se", "Cd", "Cd", "Te", "Cd", "Te", "Cd", "Te", "Se", "Cd", "Se", "Cd", "Se", "Cd", "Cd", "Te", "Cd", "Te", "Cd", "Te", "Se", "Cd", "Se", "Cd", "Se", "Cd", "Cd", "Te", "Cd", "Te", "Cd", "Te", "Se", "Cd", "Se", "Cd", "Se", "Cd", "Cd", "Te", "Cd", "Te", "Cd", "Te", "Se", "Cd", "Cd", "Se", "Se", "Cd", "Te", "Cd", "Te", "Cd", "Cd", "Te", "Pt", "Pt", "Pt", "Pt", "Pt", "Ge", "Ge", "Ge", "Ge", "Ge", "Ge", "Ge", "Ge", "Ge", "Ge", "Pt", "Pt", "Pt", "Pt", "Pt", "Ge", "Ge", "Ge", "Ge", "Ge", "Ge", "Ge", "Ge", "Ge", "Ge", "Pt", "Pt", "Pt", "Pt", "Pt", "Ge", "Ge", "Ge", "Ge", "Ge", "Ge", "Ge", "Ge", "Ge", "Ge", "Pt", "Pt", "Pt", "Pt", "Pt", "Ge", "Ge", "Ge", "Ge", "Ge", "Ge", "Ge", "Ge", "Ge", "Ge", "Pt", "Pt", "Pt", "Pt", "Pt"], "cartesian_positions_angstrom": [[-11.595, 1.961, -18.851], [-3.484, 5.806, -18.786], [-6.187, 4.593, -18.749], [-0.851, 0.698, -18.759], [-8.81, 3.412, -18.646], [-6.126, 1.369, -17.21], [-0.878, 3.834, -17.233], [-3.564, 2.638, -17.156], [-11.426, 4.829, -17.123], [-8.888, 0.248, -17.063], [-12.384, 2.55, -16.626], [-3.923, 0.169, -16.437], [-1.473, 1.466, -16.46], [-6.511, 5.416, -16.424], [-9.068, 4.276, -16.254], [-10.116, 2.101, -15.795], [-12.732, 0.253, -15.911], [-7.059, 3.019, -15.618], [-1.651, 5.411, -15.567], [-4.494, 4.266, -15.454], [-9.1, 5.562, -13.859], [-2.316, 1.938, -13.66], [-4.535, 0.104, -13.526], [-11.243, 1.281, -13.386], [-7.005, 1.551, -13.356], [-0.562, 6.058, -13.184], [-11.174, 3.23, -11.308], [-4.534, 4.884, -11.256], [-9.0, 4.749, -11.252], [-6.726, 3.36, -11.225], [-2.327, 3.379, -11.227], [-13.471, 4.667, -11.066], [-2.277, 1.59, -9.038], [-11.261, 1.595, -9.001], [-6.766, 1.608, -9.002], [-9.016, 6.23, -9.02], [-4.533, 6.231, -8.948], [-0.008, 6.249, -8.902], [-9.005, 4.764, -6.758], [-11.238, 3.282, -6.749], [-4.51, 4.733, -6.734], [-6.772, 3.278, -6.746], [-0.01, 4.722, -6.714], [-2.266, 3.256, -6.766], [-9.002, 6.213, -4.5], [-11.252, 1.58, -4.5], [-4.501, 6.213, -4.5], [-6.751, 1.58, -4.5], [0.0, 6.213, -4.5], [-2.25, 1.58, -4.5], [-9.002, 4.744, -2.25], [-11.252, 3.273, -2.25], [-4.501, 4.744, -2.25], [-6.751, 3.273, -2.25], [0.0, 4.744, -2.25], [-2.25, 3.273, -2.25], [-9.002, 6.213, 0.0], [-11.252, 1.58, 0.0], [-4.501, 6.213, 0.0], [-6.751, 1.58, 0.0], [0.0, 6.213, 0.0], [-2.25, 1.58, 0.0], [-9.002, 4.744, 2.25], [-11.252, 3.273, 2.25], [-4.501, 4.744, 2.25], [-6.751, 3.273, 2.25], [0.0, 4.744, 2.25], [-2.25, 3.273, 2.25], [-9.002, 6.213, 4.5], [-11.252, 1.58, 4.5], [-4.501, 6.213, 4.5], [-6.751, 1.58, 4.5], [0.0, 6.213, 4.5], [-2.25, 1.58, 4.5], [-8.981, 4.681, 6.68], [-11.282, 3.276, 6.755], [-4.518, 4.772, 6.785], [-6.704, 3.217, 6.828], [-0.018, 4.741, 6.733], [-2.284, 3.289, 6.744], [-9.02, -0.054, 8.796], [-2.244, 1.567, 8.966], [-13.494, 6.2, 8.992], [-11.268, 1.612, 9.009], [-4.488, 6.182, 9.11], [-6.747, 1.57, 9.153], [-9.036, 4.853, 11.042], [-2.13, 3.289, 11.232], [-11.253, 3.36, 11.256], [-4.513, 4.54, 11.252], [-13.455, 4.812, 11.278], [-6.894, 3.293, 11.411], [-2.312, 1.011, 12.99], [-8.421, 0.144, 13.089], [-10.988, 1.68, 13.527], [-13.23, 6.054, 13.827], [-4.439, 5.16, 13.874], [-7.374, 3.454, 14.365], [-12.317, 3.613, 15.079], [-6.774, 5.952, 15.214], [-1.102, 2.021, 15.138], [-3.826, 1.18, 15.221], [-9.693, 2.887, 15.7], [-3.309, 3.513, 15.82], [-6.024, 1.794, 16.057], [-0.885, 4.37, 15.952], [-8.898, 0.478, 16.023], [-11.036, 5.407, 16.084], [-11.542, 2.518, 17.392], [-6.048, 5.202, 17.463], [-3.381, 0.235, 17.468], [-0.619, 1.342, 17.392], [-8.652, 3.88, 17.7], [-11.991, 0.159, 18.193], [-3.817, 4.192, 18.221], [-1.212, 5.347, 18.209], [-6.423, 2.859, 18.304], [-9.234, 1.52, 18.292], [-1.612, 2.991, 19.029], [-12.474, 4.195, 19.018], [-4.263, 1.854, 19.109], [-7.02, 0.535, 19.094], [-9.786, 5.577, 19.115], [-1.633, 6.141, 20.579], [-12.428, 1.037, 20.551], [-4.327, 4.95, 20.58], [-6.972, 3.69, 20.623], [-9.726, 2.382, 20.592], [-1.115, 2.158, 21.35], [-11.959, 3.388, 21.355], [-3.794, 0.95, 21.394], [-6.512, 6.036, 21.412], [-9.214, 4.713, 21.402], [-3.306, 3.286, 22.137], [-0.62, 4.496, 22.155], [-6.011, 2.021, 22.197], [-8.722, 0.734, 22.18], [-11.429, 5.725, 22.168], [-0.618, 1.321, 23.668], [-11.442, 2.578, 23.681], [-3.297, 0.093, 23.7], [-6.023, 5.173, 23.718], [-8.725, 3.919, 23.726], [-1.108, 5.315, 24.47], [-11.92, 0.238, 24.49], [-3.82, 4.092, 24.466], [-6.524, 2.834, 24.502], [-9.241, 1.597, 24.491], [-1.627, 2.979, 25.228], [-12.422, 4.22, 25.285], [-4.323, 1.755, 25.244], [-7.036, 0.514, 25.283], [-9.696, 5.587, 25.306], [-1.644, 6.169, 26.755], [-12.472, 1.127, 26.762], [-4.32, 4.954, 26.76], [-7.049, 3.72, 26.792], [-9.699, 2.482, 26.824], [-1.169, 2.147, 27.558], [-11.928, 3.383, 27.671], [-3.851, 0.933, 27.579], [-6.488, 6.022, 27.603], [-9.166, 4.861, 27.67]]}}], "notes_on_the_results": {"notes": ["in cell 1 the two interfaces together are rich in the semiconductor's anions, as the search could choose among a face's endings and add atoms; a real contact with fewer to draw on could have another barrier", "at electron barriers under 0.14 eV the Fermi level is inside r²SCAN's own conduction band, whose electrons may hold the barrier up", "the search could add or remove atoms at the chemical potentials given, as if from a reservoir, and the interface energy includes what that gained; had the two crystals been their only source, with pure elements left over or the alloy's proportions shifted, the same cells would give 1.11 J/m², or less if those elements reacted in turn"]}, "run_times": ["structure search with the learned potential PET-MAD, 2 runs (89 to 163 atoms): 593 to 854 s each on 16 vCPUs (AMD EPYC).", "r²SCAN relaxation in our DFT code (89 atoms): 188 s on 16 vCPUs (Intel Xeon).", "r²SCAN single point in our DFT code (89 atoms): 576 s on 16 vCPUs (Intel Xeon).", "r²SCAN relaxation in our DFT code (163 atoms): 302 s on 60 vCPUs (Intel Xeon).", "r²SCAN single point in our DFT code (163 atoms): 179 s on 60 vCPUs (Intel Xeon)."]}